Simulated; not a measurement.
{"formula": "LiCl2F8", "space_group": "C2/c", "property": "plasma frequency and Fermi velocity", "method": {"name": "r²SCAN+rVV10", "program": "The DFT code and BoltzTraP2 26.3.1", "known_error": "In our tests on 28 metals, its plasma frequencies missed the measured ones by 13% in the median and were mostly too high, most of all in the magnets Fe and FeSn, at 1.7 and 2.6 times the measured."}, "notes": ["BoltzTraP2 interpolated the bands from 574 irreducible k-points. The sums over the Fermi surface are at 300 K, without spin–orbit coupling. The plasma frequency is Drude's, unscreened. All electrons are taken to have one mean free path λ, which isn't calculated. Correlations that make electrons heavier are left out.", "These are the figures of the magnetic order that is given, and can change much with that order.", "The remaining notes are on the crystal's structure and ground state.", "Without a U, r²SCAN+rVV10 can turn an insulating oxide or halide with moments into a metal.", "r²SCAN+rVV10 can give a metal moments that are too large, or that the real one lacks, and can choose the wrong order."], "caution": "The crystal's structure or ground state is in some doubt; see the notes after the results.", "values": {"plasma_frequency_eV": 0.59, "rms_fermi_velocity_1e5_m_per_s": 0.87, "resistivity_times_mean_free_path_1e-16_ohm_m2": 126, "lowest_plasma_frequency_eV": 0.55, "highest_plasma_frequency_eV": 0.64, "resistivity_times_mean_free_path_along_best_axis_1e-16_ohm_m2": 107, "resistivity_times_mean_free_path_along_worst_axis_1e-16_ohm_m2": 143, "spin_polarisation_of_current_percent": -100}, "structure": {"cell": {"a": 12.478, "b": 5.284, "c": 10.463, "beta": 123.81}, "sites": [["Li", "4e", 0, 0.0309, 0.25], ["Cl", "8f", 0.1343, 0.1926, 0.105], ["F", "8f", 0.1051, 0.3472, 0.2314], ["F", "8f", 0.1101, 0.108, 0.6789], ["F", "8f", 0.1358, 0.4702, 0.0281], ["F", "8f", 0.1463, 0.0211, 0.9647]], "relaxed_in": "r²SCAN+rVV10", "starting_structure": "a calculated one from the Alexandria database"}, "ground_state": {"method": "r²SCAN+rVV10", "program": "dft", "energy_above_hull_meV_per_atom": 91, "magnetic_order": "ferromagnetic", "kind_of_order_is_decided_in_this_method": false}, "notes_on_the_results": {"notes": ["The plasma frequency is 0.64 eV at 11° from the normal to the bc plane, 0.60 at 11° from c and 0.55 along b, with a root mean square of 0.59.", "The resistivity times λ is 107 × 10⁻¹⁶ Ω m² at 16° from a, 133 at 16° from the normal to the ab plane and 143 along b, with a harmonic mean of 126.", "The mean plasma frequency is 0.00 eV for the majority spin and 0.59 eV for the minority spin, which add in squares. In these sums the two spins have 0.00 and 0.23 states per eV and atom. With one relaxation time, the current's spin polarisation is 100%, in favour of the minority spin.", "The remaining notes are on the crystal's structure and ground state.", "The crystal's relaxation moved far from the starting structure.", "Started from a learned potential's guess instead, DFT relaxes the crystal into another form, with space group C2/m and 12.70 Å³ per atom, which is 23 meV per atom lower, and which the energy above the hull doesn't count.", "The magnetic order is undecided, since a rougher run with opposed spins, which are slight within the atomic spheres, ended near or below parallel spins and wasn't followed up.", "The ground state's Fermi level lies about 0.4 eV below a gap of about 3.7 eV, with 2 holes between them for every 22 atoms."]}, "run_times": {"this_property": ["r²SCAN+rVV10 single point with band energies, 6 runs (22 atoms, 320 k-points, spin-polarised): from 51 s (bands at 85 k-points) to 80 s (bands at 320 k-points) on 16 vCPUs (Intel Xeon), summing to 6.7 min.", "BoltzTraP2, band interpolation and Boltzmann transport, 3 runs (22 atoms, 6 bands): from 3 s (85 irreducible k-points) to 5 s (574 irreducible k-points) on 4 vCPUs (AMD EPYC), summing to 11 s.", "Together these used 1.8 vCPU-hours."]}}